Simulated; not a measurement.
{"formula": "Zn2VO4", "space_group": "Imma", "property": "refractive index and optical absorption", "method": {"name": "r²SCAN+U by independent particles, moved to HSE06's gap, without excitons, local fields, phonons or spin–orbit coupling", "program": "dft", "known_error": "We have no test on magnets, and in our tests on 54 other crystals with direct gaps over 1.2 eV, it missed the refractive index measured below the gap by 3% on average."}, "notes": ["The onsets share the error of HSE06's gap. In our tests on seven magnetic oxides of Ti or V, HSE06's gap was 0.9 to 2.2 eV wider than the measured one.", "The remaining notes are on the crystal's structure and ground state.", "r²SCAN+U can choose the wrong magnetic order, or give one to a crystal that really has none.", "A U can give moments to a compound with one d electron that really has none, as it does the metal SrVO₃, and VO₂, whose ions really pair."], "caution": "Some of these results are doubtful; see the notes after them.", "values": {"refractive_index_at_long_wavelengths": 2.17, "electronic_permittivity": 4.73, "refractive_index_at_589_nm": 2.26, "refractive_index_at_589_nm_by_polarisation": {"along a": 2.23, "along b": 2.13, "along c": 2.43}, "birefringence_at_long_wavelengths": 0.247, "birefringence_at_589_nm": 0.299, "abbe_number": 16, "onset_of_direct_absorption_at_1_per_μm_eV": 3.07, "onset_above_band_gap_eV": 0.14, "onset_of_direct_absorption_at_10_per_μm_eV": 3.83, "direct_absorption_at_589_nm_per_μm": 0, "efficiency_of_an_ideal_solar_cell_0.5_μm_thick_by_direct_absorption_percent": 3.6}, "structure": {"cell": {"a": 5.928, "b": 5.934, "c": 8.406}, "sites": [["Zn", "4a", 0, 0, 0], ["Zn", "4e", 0, 0.25, 0.6174], ["V", "4c", 0.25, 0.25, 0.25], ["O", "8h", 0, 0.0259, 0.2534], ["O", "8i", 0.2388, 0.25, 0.0271]], "relaxed_in": "r²SCAN+U (U = 1 eV on V)", "starting_structure": "a calculated one from the Materials Project"}, "ground_state": {"method": "r²SCAN+U", "program": "dft", "energy_above_hull_meV_per_atom": 20, "magnetic_order": "antiferromagnetic"}, "notes_on_the_results": {"notes": ["Every transition is moved up by 1.64 eV, which makes the least direct gap 2.97 eV, as in HSE06. The band gap in HSE06 is 2.94 eV, and without phonons nothing is absorbed between the two.", "The transition across r²SCAN+U's least direct gap is forbidden or nearly so: its Kane energy 2|p|²/m is under 0.01 eV. No transition at that point up to 3.0 eV higher has a mean Kane energy of 1 eV.", "Some polarisation reaches 1 per μm at 3.07 eV, and at 3.17 eV all of them do, a spread of 0.10 eV. By axis, it is first reached at 3.07 eV along a, 3.09 eV along b and 3.07 eV along c.", "Up to 10 eV, the mean ε₂, smoothed, has peaks of 0.40 at 3.3 eV, 4.3 at 5.1 eV and 5.4 at 8.4 eV.", "Sunlight (AM1.5G) offers 2.2 mA/cm² above the band gap of 2.94 eV, of which a film 500 nm thick on a mirror, with no reflection at its front, absorbs 1.5. With only the radiative loss of a perfect absorber with that gap, a film's efficiency would be 3.6%. That is as uncertain as the absorption near the edge.", "The shift exceeds the gap that it corrects, so the strength of the absorption near the edge is uncertain. Where that absorption is strong, the index is uncertain too, even at long wavelengths. In a magnet one shift for all transitions is crude, and those within an ion's own shell, which colour many such crystals, are missing.", "The order of its spins splits polarisations that the given structure makes alike, so the spread of the onsets is unsure, and the birefringence may owe something to that order."]}, "run_times": {"this_property": ["HSE06 single point (28 atoms, 24 k-points, spin-polarised): 4.0 min on 16 vCPUs (AMD EPYC).", "r²SCAN+U single point with independent-particle optics, 2 runs (28 atoms, 192 k-points, spin-polarised): 89 s (1 k-point for the optics, 55 empty bands) and 59 min (91 empty bands) on 16 vCPUs (AMD EPYC).", "Together these used 17 vCPU-hours."]}}